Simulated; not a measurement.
{"formula": "CsSmS2", "space_group": "R-3m", "property": "band gap", "method": {"name": "HSE06, without phonons or spin–orbit coupling", "program": "our DFT code", "known_error": "In our tests on six semiconductors with 4f electrons in the core, HSE06's gap was narrower than the measured one, mostly an edge of absorption, by 0.35 eV on average and by up to 0.6."}, "notes": ["Real 4f levels can lie within the gap, and absorb light below it.", "Coordinates of k are in the reciprocal axes of the conventional cell.", "The remaining notes are on the crystal's structure and ground state.", "Sm is calculated as trivalent, with its 4f electrons held in the core, so their moment and levels are left out. Its PAW file is pslibrary's, regenerated with an added f projector that was set by agreement with VASP."], "structure": {"cell": {"a": 4.146, "c": 24.126}, "sites": [["Cs", "3a", 0, 0, 0], ["Sm", "3b", 0, 0, 0.5], ["S", "6c", 0, 0, 0.2288]], "relaxed_in": "r²SCAN+rVV10", "starting_structure": "a calculated one from the Materials Project"}, "values": {"band_gap_eV": 2.99, "gap_type": "indirect", "valence_top_at": "Γ", "conduction_bottom_at": "zone-boundary point k = (0, 0.5, 1)", "least_direct_gap_eV": 3.48, "least_direct_gap_at": "zone-boundary point k = (0, 0.5, 1)"}, "ground_state": {"method": "r²SCAN+rVV10", "program": "our DFT code", "energy_above_hull_meV_per_atom": 0, "band_gap_eV": 2.39, "magnetic_order_without_4f_moments": "none"}, "run_times": {"this_property": ["Our DFT code, HSE06 single point (4 atoms, 100 k-points): 17 s on 16 vCPUs (AMD EPYC)."]}}